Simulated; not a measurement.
{"formula": "NiO2", "space_group": "P-3m1", "property": "point defect", "of": {"defect": "Cl on O's site"}, "method": {"name": "r²SCAN+rVV10 supercell at one k-point, searched from several starting structures in PBEsol, corrected for its size, and set against HSE06's band edges", "program": "VASP 6.6.1, with our DFT code for the band edges and the permittivity, and pydefect 0.10.1 for the correction"}, "notes": ["Charges from +1 to −1 were calculated, in a supercell of 72 atoms whose images lie 9.6 Å apart. There, at one mean-value k-point, away from Γ, VASP relaxed eight defect structures with PBEsol, and then, with r²SCAN+rVV10, the best at each charge that the defect held. A relaxation stops, often at its first step in the second functional, once it is predicted to gain under 4 meV more in the first or 8 meV in the second, and that gain is counted. One that runs out of steps may have up to 50 meV left. The size correction (after Kumagai and Oba) uses a static permittivity of 4.5 to 17.9 by axis.", "The remaining notes are on the crystal's structure and ground state.", "The gap in r²SCAN+rVV10 is typically 20 to 30% too narrow, by our tests."], "caution": "Some of these results are doubtful; see the notes after them.", "structure": {"cell": {"a": 2.772, "c": 4.335}, "sites": [["Ni", "1a", 0, 0, 0], ["O", "2d", "1/3", "2/3", 0.2168]], "relaxed_in": "r²SCAN+rVV10", "starting_structure": "a guess, made by putting other elements into another crystal's structure, and relaxing or resizing it with learned potentials"}, "values": {"host_band_gap_eV": 2.48, "stable_charges": [1, 0, -1], "transition_levels": [{"charges": "+1/0", "above_valence_band_eV": 1.67, "below_conduction_band_eV": 0.81}, {"charges": "0/-1", "above_valence_band_eV": 2.09, "below_conduction_band_eV": 0.39}], "formation_energy_with_fermi_level_at_valence_band_top_eV": {"+1": 0.83, "0": 2.5, "-1": 4.6}, "formation_energy_with_fermi_level_in_mid_gap_eV": 2.07, "growth_for_these_energies": {"chemical_potentials_from_elements_at_0_K_eV": {"Cl": -1.2, "O": 0.0}, "in_equilibrium_with": ["the phases into which the crystal would decompose, in its place", "Cl₂ gas at 1000 K and 1 bar"]}, "unpaired_electrons": {"+1": 0, "0": 1, "-1": 2}, "capture_of_a_carrier": {"charge_before": 0, "captures": "hole", "zero_phonon_line_eV": 1.67, "relaxation_energy_eV": 0.23, "mean_phonon_energy_meV": 53, "huang_rhys_factor": 4.2, "classical_barrier_to_nonradiative_capture_eV": 2.31, "emission_peak_if_radiative_eV": 1.45, "emission_width_at_300_K_eV": 0.29}}, "ground_state": {"method": "r²SCAN+rVV10", "program": "our DFT code", "energy_above_hull_meV_per_atom": 19, "magnetic_order": "none"}, "notes_on_the_results": {"notes": ["Aligned by the mean electrostatic potential, HSE06's valence-band top lies 0.80 eV below r²SCAN+rVV10's, and its conduction-band bottom 0.49 eV above r²SCAN+rVV10's, whose gap is 1.19 eV with the supercell's settings. Unless it is said below, a deep level stays put while those edges move, so its depth changes by that edge's shift.", "At a charge of +1, it has 3 Ni at 2.20 Å and 3 O at 2.62 Å, where O had 3 Ni at 1.86 Å, and lies 0.4 Å off the site. At a charge of 0, with one unpaired electron and 57% of the atoms' spin on one Ni, it has 3 Ni at 2.18 to 2.30 Å and 3 O at 2.60 to 2.63 Å, where O had 3 Ni at 1.86 Å, and lies 0.4 Å off the site. At a charge of −1, with two unpaired electrons and 56% of the atoms' spin on three Ni, it has 3 Ni at 2.24 Å and 3 O at 2.59 Å, where O had 3 Ni at 1.86 Å, and lies 0.5 Å off the site.", "By these energies the crystal can't form from O₂ at 1000 K and 1 bar (−1.10 eV for O), so, of the growths that its competing phases allow, the one that needs the least of that gas is taken, whether or not it is the best. These energies put the crystal 8 meV per atom above its competing phases of other formulas, which is within the functional's error, so it is taken as level with them, which narrows the chemical potentials' range or fixes them.", "At a charge of 0 the defect can capture a hole from the valence-band top, which frees 1.67 eV. The atoms then move, by 1.1 amu^½ Å in mass-weighted distance, and give 0.23 eV to phonons, so the emission peaks at 1.45 eV. Of that relaxation, 0.04 eV is the correction for the cell's size, mostly for the ions' polarisation beyond it. The motion and its forces are only those within the cell. By the forces that set off that motion, the phonons' mean energy is 53 meV, and so the Huang–Rhys factor is 4.2. That makes the band 0.26 eV wide at half its height in the cold, and 0.29 eV at 300 K. The two states' parabolas cross 2.3 eV up, which is the classical barrier to capture without light. Any error in HSE06's gap passes into these energies. Stiff modes rule the phonons' mean energy, so the Huang–Rhys factor is a lower bound. In our tests in GaN, this method's emission peaks were 0.15 to 0.9 eV too low.", "The supercell's shape and volume were held, and the strain around this Cl reaches its images, so the formation energies may be too high or too low.", "The level (0/−1) lies inside r²SCAN's own conduction band, and would leave the gap if it moved with that edge to HSE06's. Each charge's spin was chosen at a k-point that splits degenerate levels, and in PBEsol unless another came close there, so a higher one may be the true one. Only the nearest neighbours are listed, so longer bonds may be left out. The host's Ni may turn high-spin beside a defect, which wasn't sought, so lower states may have been missed. In such a compound of Ni, HSE06's gap may be too wide as well as too narrow, and the levels' depths err with it. The edges' error also passes into the formation energies of charged states, and of those with a shallow or localised carrier.", "The remaining notes are on the crystal's structure and ground state.", "The crystal's relaxation began in space group C2/m with 3 atoms in the primitive cell, and ended within 0.03 Å of the higher symmetry of space group P-3m1."], "on_the_method": {"known_error": "Twenty donors' levels were 0.15 eV from measured ones on average, but the seven deeper than 0.1 eV were 0.4 off and the worst 1.4; formation energies were 0.5 eV off for Schottky and Frenkel pairs, nearly all in halides, and a like calculation of neutral oxygen vacancies was 0.8 eV off."}}, "run_times": {"this_property": ["Our DFT code, r²SCAN single point, 2 runs (3 atoms): 4 s (288 k-points) and 8 s (1,296 k-points) on 4 vCPUs (AMD EPYC).", "Our DFT code, r²SCAN single point with band energies, 4 runs (3 atoms): from 4 s (288 k-points, bands at 54 k-points) to 8 s (288 k-points, bands at 518 k-points) on 4 vCPUs (AMD EPYC), summing to 23 s.", "Our DFT code, HSE06 single point with band energies (3 atoms, 600 k-points, bands at 7 k-points): 34 s on 16 vCPUs (AMD EPYC).", "Our DFT code, r²SCAN DFPT Γ-point phonons, permittivity and Born charges with their ground state (3 atoms, 726 k-points, 864-point k-mesh for the field's response in a reduced basis, 2,048-point k-mesh for the sum of the electric susceptibility): 57 s on 16 vCPUs (AMD EPYC).", "pydefect, finite-size charge corrections, 10 runs: 2 to 3 s each on 4 vCPUs (AMD EPYC), summing to 22 s.", "Its runs, timed or not, include those on the perfect crystal, and any on an element, but not those behind its hull of competing phases."]}}